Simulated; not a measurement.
{"formula": "Zn2RhO4", "space_group": "P4_122", "property": "plasma frequency and Fermi velocity", "method": {"name": "r²SCAN", "program": "The DFT code and BoltzTraP2 26.3.1", "known_error": "In our tests on 28 metals, its plasma frequencies missed the measured ones by 13% in the median and were mostly too high, most of all in the magnets Fe and FeSn, at 1.7 and 2.6 times the measured."}, "notes": ["BoltzTraP2 interpolated the bands from 180 irreducible k-points. The sums over the Fermi surface are at 300 K, without spin–orbit coupling. The plasma frequency is Drude's, unscreened. All electrons are taken to have one mean free path λ, which isn't calculated. Correlations that make electrons heavier are left out.", "These are the figures of the magnetic order that is given, and can change much with that order.", "The remaining notes are on the crystal's structure and ground state.", "Without a U, r²SCAN can turn an insulating oxide or halide with moments into a metal.", "r²SCAN can give a metal moments that are too large, or that the real one lacks, and can choose the wrong order."], "caution": "Some of these results are doubtful; see the notes after them.", "values": {"plasma_frequency_eV": 0.39, "rms_fermi_velocity_1e5_m_per_s": 0.69, "resistivity_times_mean_free_path_1e-16_ohm_m2": 250, "lowest_plasma_frequency_eV": 0.35, "highest_plasma_frequency_eV": 0.4, "resistivity_times_mean_free_path_along_best_axis_1e-16_ohm_m2": 230, "resistivity_times_mean_free_path_along_worst_axis_1e-16_ohm_m2": 302, "spin_polarisation_of_current_percent": -100}, "structure": {"cell": {"a": 5.989, "c": 8.5}, "sites": [["Zn", "4a", 0, 0.2396, 0], ["Zn", "4c", 0.2519, 0.2519, 0.375], ["Rh", "4b", 0.5, 0.2471, 0], ["O", "8d", 0.0164, 0.2633, 0.7575], ["O", "8d", 0.2615, 0.4808, 0.9875]], "relaxed_in": "r²SCAN", "starting_structure": "a calculated one from the Alexandria database"}, "ground_state": {"method": "r²SCAN", "program": "dft", "energy_above_hull_meV_per_atom": 55, "magnetic_order": "ferromagnetic", "kind_of_order_is_decided_in_this_method": false}, "notes_on_the_results": {"notes": ["The plasma frequency is 0.40 eV in the ab plane and 0.35 along c, with a root mean square of 0.39.", "The resistivity times λ is 230 × 10⁻¹⁶ Ω m² in the ab plane and 302 along c, with a harmonic mean of 250.", "The mean plasma frequency is 0.00 eV for the majority spin and 0.39 eV for the minority spin, which add in squares. In these sums the two spins have 0.00 and 0.13 states per eV and atom. With one relaxation time, the current's spin polarisation is 100%, in favour of the minority spin.", "In this method it has few carriers, whose number rests on a slight overlap of the bands, so these figures are only rough.", "The remaining notes are on the crystal's structure and ground state.", "The magnetic order is undecided, since the lowest states are too close to rank with confidence.", "The gap depends on the order: in r²SCAN and on the same k-points, another state, with opposed spins and no net moment, has a gap of 0.34 eV.", "The ground state leaves out spin–orbit coupling, which is strong on Rh, and can change or remove the moments, and with them the order and any gap."]}, "run_times": {"this_property": ["r²SCAN single point with band energies, 5 runs (28 atoms, 288 k-points, spin-polarised): from 46 s (bands at 39 k-points) to 3.3 min (bands at 320 k-points) on 16 vCPUs (AMD EPYC), summing to 9.8 min.", "BoltzTraP2, band interpolation and Boltzmann transport, 3 runs (28 atoms): from 6 s (16 bands, 75 irreducible k-points) to 7 s (17 bands, 180 irreducible k-points) on 4 vCPUs (AMD EPYC), summing to 20 s.", "Together these used 2.6 vCPU-hours."]}}